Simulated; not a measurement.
{"formula": "Ba2CaS2I2", "space_group": "I4/mmm", "property": "relaxed structure and formation energy", "method": {"name": "r²SCAN+rVV10", "program": "dft"}, "notes": ["A learned potential took the relaxation's first steps, and DFT finished it. No distortion of lower symmetry was looked for, except any that an order of spins or orbitals brings, so the crystal may be unstable against one.", "The values with spin–orbit coupling rest on a further run, with no atom moved. All the others leave it out.", "The hull is built from a list of measured and predicted phases of these elements, in the same method. Most of those were relaxed by a learned potential and then loosely by DFT, which in a few left the potential's cell as it was.", "Our list of phases has no other structure of this formula, so none was compared.", "The gap in r²SCAN+rVV10 is typically 20 to 30% too narrow, by our tests."], "values": {"formation_energy_eV_per_atom": -2.256, "energy_above_hull_meV_per_atom": 52, "cohesive_energy_eV_per_atom": 4.5, "band_gap_eV": 3.23, "gap_is_direct": false, "least_direct_gap_eV": 3.24, "density_g_per_cm3": 4.34, "volume_Å3_per_atom": 34.6, "magnetic_order": "none", "formation_energy_with_spin_orbit_eV_per_atom": -2.248, "band_gap_with_spin_orbit_eV": 3.17, "least_direct_gap_with_spin_orbit_eV": 3.2, "dimensions_of_bonding": 3, "is_polar": false, "nearest_neighbours_Å": {"Ca–S": 2.64, "Ca–I": 3.21, "Ba–S": 3.27}, "neighbours": {"Ba": "4 S at 3.27 Å, 5 I (1 at 3.56 and 4 at 3.94 Å) and 1 Ba at 3.86 Å", "Ca": "4 S at 2.64 Å and 2 I at 3.21 Å [CaS₄I₂ octahedron]", "S": "2 Ca at 2.64 Å (180° apart) and 4 Ba at 3.27 Å", "I": "1 Ca at 3.21 Å and 5 Ba (1 at 3.56 and 4 at 3.94 Å)"}, "lowest_mixture_of_other_formulas": [{"formula": "BaI2", "space_group": "Pnma", "share_of_atoms": 0.429, "formation_energy_eV_per_atom": -2.096, "structure_is_from": "the Materials Project"}, {"formula": "BaS", "space_group": "Fm-3m", "share_of_atoms": 0.286, "formation_energy_eV_per_atom": -2.448, "structure_is_from": "the Materials Project"}, {"formula": "CaS", "space_group": "Fm-3m", "share_of_atoms": 0.286, "formation_energy_eV_per_atom": -2.485, "structure_is_from": "the Materials Project"}], "energy_above_that_mixture_meV_per_atom": 52}, "structure": {"cell": {"a": 5.276, "c": 17.402}, "sites": [["Ba", "4e", 0, 0, 0.3891], ["Ca", "2a", 0, 0, 0], ["S", "4c", 0, 0.5, 0], ["I", "4e", 0, 0, 0.1846]], "relaxed_in": "r²SCAN+rVV10", "before_relaxation": {"source": "a calculated one from the Alexandria database", "space_group": "I4/mmm", "cell": {"a": 5.338, "c": 17.663}, "sites": [["Ba", "4e", 0, 0, 0.3895], ["Ca", "2a", 0, 0, 0], ["S", "4c", 0, 0.5, 0], ["I", "4e", 0, 0, 0.1848]]}}, "notes_on_the_results": {"notes": ["Through its 4 S and 5 I, Ba shares faces with 5 Ba and 4 Ca, edges with 4 Ba, and corners with 8 Ba and 1 Ca. Through its 4 S and 2 I, Ca shares faces with 8 Ba, and corners with 2 Ba and 4 Ca (Ca–S–Ca 180°).", "The formation energy is relative to bcc Ba, fcc Ca, orthorhombic S₈ and solid I₂.", "No moments survive from a start with parallel spins.", "The band gap is indirect, from Γ to the zone-boundary point k = (0, 0, 1). The least direct gap lies at the zone-boundary point k = (0, 0, 1). Here k is in the reciprocal axes of the conventional cell."], "on_the_method": {"known_error": "On compounds with a large volume per atom in our tests, it missed measured formation enthalpies by 0.06 eV per atom and volumes by 1.7% on average. Its competing phases and elements may have used any of our builds. Put on one zero, their energies agreed within 0.13 meV per atom in nine of ten, but about one magnetic run in fifty ended in another state."}}, "run_times": {"relaxation_and_ground_state": ["The learned potential PET-MAD, first guess at the structure, which DFT may not use (7 atoms): 9 s on 4 vCPUs (AMD EPYC).", "r²SCAN+rVV10 single point, 3 runs (7 atoms): from 10 s (147 k-points) to 16 s (36 k-points, spin-polarised) on 4 vCPUs (Intel Xeon), summing to 37 s.", "r²SCAN+rVV10 relaxation (7 atoms, 36 k-points, 5 steps): 15 s on 4 vCPUs (Intel Xeon).", "r²SCAN+rVV10 single point with band energies, 3 runs (7 atoms, 36 k-points): from 12 s (bands at 13 k-points) to 18 s (bands at 49 k-points) on 4 vCPUs (Intel Xeon), summing to 42 s.", "r²SCAN+rVV10+SOC single point with band energies (7 atoms, 32 k-points, bands at 8 k-points): 27 s on 4 vCPUs (Intel Xeon).", "Together these used 8.7 vCPU-minutes."]}}